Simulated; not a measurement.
{"formula": "Fe2CoAl", "space_group": "P4mm", "property": "magnetic moments under pressure", "method": {"name": "r²SCAN, from cells of slightly less and more volume with the shape and atoms relaxed, at 0 K", "program": "dft", "known_error": "In our tests of r²SCAN on three strongly magnetic metals, the net moment's fall with pressure was within 12% of the measured one in two of them, but three times too small in YFe₂, and in 29 crystals whose d ln m/d ln V was 1 or more, another meta-GGA found no magnetic order in half, and typically differed by a factor of two in the rest."}, "notes": ["The remaining notes are on the crystal's structure and ground state.", "r²SCAN puts the magnetic metals Cr, Fe and Co too low in energy beside many of their compounds, so one that has been made can seem unstable, most of all where that element is among its competing phases.", "r²SCAN can give a metal moments that are too large, or that the real one lacks, and can choose the wrong order."], "caution": "Some of these results are doubtful; see the notes after them.", "structure": {"cell": {"a": 2.9, "c": 5.615}, "sites": [["Fe", "1a", 0, 0, 0], ["Fe", "1b", 0.5, 0.5, 0.2456], ["Co", "1a", 0, 0, 0.4828], ["Al", "1b", 0.5, 0.5, 0.7376]], "relaxed_in": "r²SCAN", "starting_structure": "a calculated one from the Alexandria database"}, "values": {"log_moment_slope_with_log_volume": 0.74, "hydrostatic_bulk_modulus_GPa": 165}, "ground_state": {"method": "r²SCAN", "program": "dft", "energy_above_hull_meV_per_atom": 83, "magnetic_order": "antiferromagnetic"}, "notes_on_the_results": {"notes": ["With 2% less and more volume (steps of 0.02 in ln V), and the shape and atoms relaxed, in the same magnetic order, the pressure changes by +3.48 and −3.13 GPa, which is a bulk modulus of 165 GPa. Each 1% of volume changes a by 0.34% and c by 0.32%.", "The integral of the spin density's size, which is 1.87 μB per atom, changes by −1.44% when squeezed and by +1.50% when stretched, so d ln m/d ln V is 0.74.", "Its elastic constants didn't settle whether the structure is mechanically stable, and these results are for it with its symmetry kept.", "The remaining notes are on the crystal's structure and ground state.", "Another structure of this formula, one from OQMD in space group F-43m, lies 13 meV per atom below the crystal."]}, "run_times": {"this_property": ["r²SCAN relaxation in a fixed cell, 5 runs (8 atoms, 864 k-points, spin-polarised): from 8 s (1 step) to 58 s (3 steps) on 16 vCPUs, summing to 2.2 min."]}}